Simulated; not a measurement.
{"formula": "SrPtAuSb2", "space_group": "P2_1/m", "property": "optical response and colour of a metal", "method": {"name": "r²SCAN", "program": "dft", "known_error": "In our tests on 21 metals, its reflectance near 633 nm missed the measured one by 4 percentage points in the median, but by 19 to 28 in copper, TiN and AuAl₂, and in an earlier test by 38 in VN."}, "notes": ["The spectrum is that of independent particles, without local fields or spin–orbit coupling. The free electrons' damping isn't calculated, but taken as 0.1 eV. The transitions between bands are smeared by 0.1 eV, and their lifetimes, which would smooth peaks and dips, are left out.", "A reflectance is a flat surface's at normal incidence, and the colour is that of its mirror reflection in daylight. They and ε are means over polarisations. The film is free-standing and has that mean ε, and the sunlight is AM1.5G. The sphere is far smaller than the wavelength, and a value for a range is a mean over photon energy.", "r²SCAN puts the filled d bands of Au too high, so any transitions from them begin too low, in a true metal by some tenths of an eV.", "The lowest plasmon is taken as the first energy at which ε₁ rises through zero with an ε₂ under 2, or under 5 if that zero is sharp. The strongest peak of energy loss can lie far higher. Over 8 eV ε₁ often grazes zero, so the plasmon can be many eV wide, and another zero could have counted. Its energy hasn't been tested against measurement."], "values": {"unscreened_plasma_energy_of_free_electrons_eV": 3.83, "least_unscreened_plasma_energy_over_polarisations_eV": 2.82, "polarisation_of_plasmon_and_onset": "in the direction in which the crystal conducts best", "lowest_plasmon_eV": 12.71, "interband_onset_eV": null, "reflectance_percent": {"450 nm": 43, "550 nm": 43, "633 nm": 46, "650 nm": 47}, "permittivity_at_633_nm": {"ε1": -0.02, "ε2": 12}, "interband_ε2": {"0.5 eV": 53, "0.75 eV": 45, "1 eV": 34, "1.25 eV": 21, "1.5 eV": 15, "2 eV": 12, "3 eV": 11, "5 eV": 7.1}, "plasmonic_quality_−ε1/ε2_at_633_nm": 0.0, "colour_CIELAB": {"L*": 72, "a*": 2, "b*": 1, "C*": 2}, "sunlight_absorbed_by_an_opaque_piece_percent": 45, "daylight_through_a_10_nm_film_percent": 35, "width_of_hyperbolic_range_eV": 0.0, "absorption_of_a_small_sphere_in_water_um2_per_um3": {"400 to 700 nm": 19, "700 to 1350 nm": 7.5}, "mean_interband_ε2_from_800_to_2500_nm": 32}, "structure": {"cell": {"a": 4.811, "b": 4.723, "c": 10.755, "beta": 91.63}, "sites": [["Sr", "2e", 0.2335, 0.25, 0.249], ["Pt", "2e", 0.2551, 0.25, 0.6174], ["Au", "2e", 0.8027, 0.25, 0.0005], ["Sb", "2e", 0.2945, 0.25, 0.8618], ["Sb", "2e", 0.7487, 0.25, 0.5023]], "relaxed_in": "r²SCAN", "starting_structure": "a calculated one from the Open Quantum Materials Database"}, "ground_state": {"method": "r²SCAN", "program": "dft", "energy_above_hull_meV_per_atom": 45, "magnetic_order": "none"}, "notes_on_the_results": {"notes": ["The free electrons' plasma energy is 3.83 eV (4.5 along b, 3.9 along a and 2.8 along c). The plasmon is given for light polarised in the direction in which the crystal conducts best. That polarisation's ε₁ first rises through zero at 1.98 eV, but with an ε₂ of 13 that is too damped to count as a plasmon. The lowest zero that is sharp, or has little loss, is the plasmon at 12.71 eV.", "For light polarised in the direction in which the crystal conducts best, the ε₂ of the transitions between bands is already over 1 at 0.3 eV, the lowest energy that is looked at, so no onset is given. A clear window, in which it stays under 1 just above the plasmon, is looked for only where the plasmon lies under 5 eV.", "At 633 nm, by axis, ε is −1.4 + 11i at 20° from c, −0.06 + 13i along b and 1.4 + 13i at 18° from a. Depending on the polarisation, the reflectance runs from 43 to 47%, a contrast of 4 points.", "The absorption of a small sphere of it in water has no strong, clear peak between 0.5 and 5 eV, but rises to 65 μm² per μm³ by 5 eV. The sphere's plasmon needs ε₁ near −3.5 and a small ε₂.", "From 2.22 eV to 4.91 eV, ε₁ is negative for one polarisation and positive for another, and that is the widest of several such stretches. But to count as hyperbolic it has to be larger in size than ε₂ in both, and no such range is 0.05 eV wide. Within that stretch it comes nearest at 2.96 eV, where ε is −2.0 + 11i nearly perpendicular to the bc plane and 4.6 + 12i at 5° from c."]}, "run_times": {"this_property": ["r²SCAN single point with independent-particle optics (10 atoms, 252 k-points, 126-point k-mesh for the optics, 166 bands, k·p interpolation between the k-points): 54 s on 16 vCPUs (AMD EPYC)."]}}